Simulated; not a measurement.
{"formula": "C9H16B9CoP2", "space_group": "P-1", "property": "spin–orbit splittings at the band edges", "method": {"name": "r²SCAN with spin–orbit coupling", "program": "dft", "known_error": "In our tests on 11 semiconductors with no atom heavier than tellurium, r²SCAN's split-off energies were typically 5% under the measured ones (in Carrier and Wei, arXiv:cond-mat/0403409), while its gaps are usually too narrow, and its spin splittings have had only one test against measurement (Sakano et al., arXiv:1205.3005)."}, "notes": ["The bands, and so the gap, were made self-consistent with spin–orbit coupling, with no atom moved.", "The crystal has an inversion, which with time reversal keeps every level twofold, so no band's spins are split.", "Coordinates of k are in the reciprocal axes of the conventional cell."], "caution": "The crystal's structure or ground state is in some doubt; see the notes after the results.", "structure": {"cell": {"a": 7.082, "b": 9.096, "c": 11.712, "alpha": 75.49, "beta": 85.13, "gamma": 78.92}, "sites": [["Co", "2i", 0.1921, 0.4521, 0.2559], ["B", "2i", 0.0044, 0.1851, 0.8411], ["B", "2i", 0.0165, 0.6514, 0.2825], ["B", "2i", 0.0229, 0.6277, 0.1349], ["B", "2i", 0.1333, 0.8106, 0.28], ["B", "2i", 0.1558, 0.7731, 0.0418], ["B", "2i", 0.2186, 0.8814, 0.1336], ["B", "2i", 0.2518, 0.6198, 0.3382], ["B", "2i", 0.3803, 0.765, 0.2407], ["B", "2i", 0.3998, 0.7397, 0.0913], ["C", "2i", 0.0087, 0.6854, 0.7046], ["C", "2i", 0.0794, 0.316, 0.4], ["C", "2i", 0.1358, 0.256, 0.2182], ["C", "2i", 0.279, 0.2483, 0.3912], ["C", "2i", 0.3138, 0.2091, 0.2781], ["C", "2i", 0.3558, 0.8868, 0.6767], ["C", "2i", 0.3891, 0.844, 0.5668], ["C", "2i", 0.4325, 0.2229, 0.4677], ["C", "2i", 0.4992, 0.8597, 0.7546], ["P", "2i", 0.2885, 0.553, 0.068], ["P", "2i", 0.4677, 0.5464, 0.2287], ["H", "2i", 0.0084, 0.3585, 0.4736], ["H", "2i", 0.0818, 0.8946, 0.3448], ["H", "2i", 0.1024, 0.4113, 0.9064], ["H", "2i", 0.1225, 0.3675, 0.654], ["H", "2i", 0.1144, 0.2464, 0.1303], ["H", "2i", 0.1275, 0.827, 0.9399], ["H", "2i", 0.1542, 0.1, 0.8619], ["H", "2i", 0.1576, 0.6402, 0.7249], ["H", "2i", 0.2319, 1.0126, 0.0927], ["H", "2i", 0.213, 0.9434, 0.6987], ["H", "2i", 0.2912, 0.5746, 0.4398], ["H", "2i", 0.2704, 0.8673, 0.5083], ["H", "2i", 0.407, 0.2533, 0.552], ["H", "2i", 0.4726, 0.8935, 0.8377], ["H", "2i", 0.4655, 0.2322, 0.9726], ["H", "2i", 0.5063, 0.8128, 0.2726]], "relaxed_in": "r²SCAN+rVV10", "starting_structure": "a measured one from the Crystallography Open Database"}, "values": {"r²SCAN_gap_without_the_coupling_eV": 1.91, "r²SCAN_gap_with_the_coupling_eV": 1.91, "valence_top_at": "zone-boundary point k = (0.5, 0, 0)", "conduction_bottom_at": "zone-boundary point k = (0.5, 0, 0.5)", "valence_spin_splitting_meV": 0, "valence_spin_splitting_coefficient_α_eV_Å": 0, "conduction_spin_splitting_meV": 0, "conduction_spin_splitting_coefficient_α_eV_Å": 0}, "ground_state": {"method": "r²SCAN+rVV10", "program": "dft", "energy_above_hull_meV_per_atom": 188, "magnetic_order": "none"}, "notes_on_the_results": {"notes": ["Without the coupling, neither edge is a threefold level that lies clear of the other bands, so no split-off energy is given.", "The remaining notes are on the crystal's structure and ground state.", "In our tests on crystals of molecules, so narrow a gap in r²SCAN+rVV10 was typically 40 to 50% narrower than HSE06's."]}, "run_times": {"this_property": ["r²SCAN single point, 2 runs (74 atoms): 11 s (18 k-points) and 40 s (60 k-points) on 16 vCPUs.", "r²SCAN single point with band energies, 3 runs (74 atoms, 18 k-points): from 12 s (bands at 15 k-points) to 86 s (bands at 96 k-points) on 16 vCPUs, summing to 2.0 min.", "r²SCAN+SOC single point with band energies (74 atoms, 18 k-points, with a search for the band edges over many further k-points): 50 s on 16 vCPUs (Intel Xeon).", "Together these used 58 vCPU-minutes."]}}